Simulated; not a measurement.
{"formula": "AgGaTeSe", "space_group": "Cc", "property": "point defect", "of": {"defect": "N on Te's site"}, "method": {"name": "r²SCAN+rVV10 supercell at one k-point, searched from several starting structures in PBEsol, corrected for its size, and set against HSE06's band edges", "program": "VASP 6.6.1, with our DFT code for the band edges and the permittivity, and pydefect 0.10.1 for the correction", "known_error": "Twenty-four acceptors' levels were 0.26 eV from measured ones on average, and mostly too deep; formation energies were 0.5 eV off for Schottky and Frenkel pairs, nearly all in halides, and a like calculation of neutral oxygen vacancies was 0.8 eV off."}, "notes": ["Charges from +1 to −1 were calculated, in a supercell of 48 atoms whose images lie 11.2 Å apart. There, at one mean-value k-point, away from Γ, VASP relaxed eight defect structures with PBEsol, and then, with r²SCAN+rVV10, the best at each charge that the defect held. A relaxation stops, often at its first step in the second functional, once it is predicted to gain under 4 meV more in the first or 8 meV in the second, and that gain is counted. One that runs out of steps may have up to 50 meV left. The size correction (after Kumagai and Oba) uses a static permittivity of 11.2 to 11.7 by axis.", "N₂ is taken as no richer than at 1000 K and 1 bar, and all else is at 0 K.", "Only the nearest neighbours are listed, so longer bonds may be left out.", "The remaining notes are on the crystal's structure and ground state.", "r²SCAN+rVV10 puts Cu's and Ag's filled d levels too high, so such a compound's gap is typically 0.6 to 1.1 eV too narrow, and can close."], "values": {"host_band_gap_eV": 1.29, "stable_charges": [0, -1], "transition_levels": [{"charges": "0/-1", "above_valence_band_eV": 0.03, "below_conduction_band_eV": 1.26, "kind": "shallow acceptor"}], "formation_energy_with_fermi_level_at_valence_band_top_eV": {"0": 3.13, "-1": 3.16}, "formation_energy_with_fermi_level_in_mid_gap_eV": 2.52, "growth_for_these_energies": {"favours_the_defect": "most", "chemical_potentials_from_elements_at_0_K_eV": {"N": -1.03, "Te": -0.24}, "in_equilibrium_with": ["the phases into which the crystal would decompose, in its place", "elemental Ag", "N₂ gas at 1000 K and 1 bar", "solid Ag₂Te from the Materials Project"]}}, "structure": {"cell": {"a": 8.706, "b": 8.704, "c": 7.113, "beta": 126.12}, "sites": [["Ag", "4a", 0, 0.135, 0], ["Ga", "4a", 0.0229, 0.3848, 0.4991], ["Te", "4a", 0.152, 0.1351, 0.7505], ["Se", "4a", 0.1268, 0.3899, 0.2485]], "relaxed_in": "r²SCAN+rVV10", "starting_structure": "a calculated one from the Open Quantum Materials Database"}, "ground_state": {"method": "r²SCAN+rVV10", "program": "our DFT code", "energy_above_hull_meV_per_atom": 12, "magnetic_order": "none"}, "notes_on_the_results": {"notes": ["Aligned by the mean electrostatic potential, HSE06's valence-band top lies 0.30 eV below r²SCAN+rVV10's, and its conduction-band bottom 0.24 eV above r²SCAN+rVV10's, whose gap is 0.76 eV with the supercell's settings. These values leave out spin–orbit coupling, which narrows the ground state's gap by 0.09 eV. Unless it is said below, a deep level stays put while those edges move, so its depth changes by that edge's shift.", "The level (0/−1) is shallow: no deeper state of its hole was found by a search that began in PBEsol, and a hydrogen-like model with a calculated band mass of 0.32 free-electron masses binds it by roughly 0.033 eV.", "At a charge of −1, it has 2 Ga at 1.90 Å and 2 Ag at 2.27 Å, where Te had 2 Ga at 2.61 Å and 2 Ag at 2.77 Å, and lies 0.4 Å off the site, and 2 Ag atoms have moved 0.8 Å towards the defect's site.", "These energies put the crystal 12 meV per atom above its competing phases of other formulas, which is within the functional's error, so it is taken as level with them, which narrows the chemical potentials' range or fixes them."]}, "run_times": {"this_property": ["Our DFT code, r²SCAN single point, 2 runs (8 atoms): 15 s (48 k-points) and 31 s (180 k-points) on 4 vCPUs (AMD EPYC).", "Our DFT code, r²SCAN single point with band energies (8 atoms, 5×5×5 k-mesh, bands at 171 k-points): 18 s on 16 vCPUs (AMD EPYC).", "Our DFT code, r²SCAN single point with band energies, 2 runs (8 atoms): 15 s (80 k-points, bands at 4 k-points) and 20 s (5×5×5 k-mesh, bands at 5 k-points) on 4 vCPUs (AMD EPYC).", "Our DFT code, HSE06 single point with band energies (8 atoms, 75 k-points, bands at 1 k-point): 1.8 min on 16 vCPUs (AMD EPYC).", "Our DFT code, HSE06 single point (8 atoms, 75 k-points): 94 s on 16 vCPUs (AMD EPYC).", "Our DFT code, r²SCAN DFPT Γ-point phonons, permittivity and Born charges with their ground state (8 atoms, 5×5×5 k-mesh, 294-point k-mesh for the density and further k-points of its own for the field's response): 3.2 min on 16 vCPUs (AMD EPYC).", "pydefect, finite-size charge corrections, 7 runs: 2 s each on 4 vCPUs (AMD EPYC), summing to 14 s.", "Its runs, timed or not, include those on the perfect crystal, and any on an element, but not those behind its hull of competing phases."]}}